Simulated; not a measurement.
{"material": "amorphous Ga₀.₉Al₀.₁O₁.₀₉N₀.₂₇ on GaN", "family": "amorphous insulators on GaN and silicon carbide", "design": {"channel": "GaN", "host": "Ga", "guest": "Al", "share": 0.1, "nitrogen": 0.2}, "what": "one periodic stack of amorphous Ga₀.₉Al₀.₁O₁.₀₉N₀.₂₇ and GaN(0001), with two interfaces", "formula": "Al6Ga171H18N137O69", "method": "Quenched from the melt with the learned potential PET-MAD, and partly relaxed in r²SCAN with the channel's inner planes held. The barriers use this stack's line-up, HSE06 edges for the channel, and dielectric-dependent PBE0 edges for the vibrating glass. The channel is two mirrored halves, whose backs are capped with hydrogen and face each other across a gap.", "check_against_measurements": {"summary": "Barriers for holes were compared with 18 photoemission values from three groups, mostly of simple oxides on GaN. A change of insulator within one group's values was 0.63 eV off, against 1.03 eV for predicting no change, but among the metal oxides alone it was hardly better than predicting no change. Barriers for electrons failed the same check (1.6 eV off, no better than no change), and oxynitrides, the interface's own dipole and the other properties are unchecked.", "properties": {"barrier for holes": {"bar": "missed, with an error in a change of 0.63 eV, where 0.5 was allowed and predicting no change gives 1.03", "least_change_taken_as_resolved": "0.65 eV"}}, "failed": {"barrier for electrons": "an error in a change of 1.63 eV, against a bar of 0.50 and 1.60 for predicting no change"}}, "known_limit": "Against 12 measured cases on GaN and SiC, ten of this method's conduction edges were within about 0.8 eV, as often high as low. MgO's was about 3 eV too low, and that of an oxide of Al and Ti 1.5 eV too high. So a change in the barrier for electrons between insulators was no better than predicting none.", "caveats": ["By our own rule, a cell is partly crystallised if its cations' strongest Bragg peak is over half a perfect crystal's. Glassy ones have 0.15 to 0.4 of it, and some lie between.", "The hybrid's gaps of these glasses can miss those of real films by about 2 eV either way. Silica's is 9.9 eV against a measured 8.9 (Afanas'ev and Stesmans, 2000), and MgO's barriers on GaN are 2.3 eV for holes and 0.1 for electrons, against a measured 1.2 and 2.8 (Supardan and colleagues, 2019)."], "against_photoemission": "This very pair wasn't compared. In the check's Ga₂O₃ on GaN, the insulator's conduction edge over the channel's valence edge is 0.38 eV below one group's measured value, and the barrier for holes is within 0.1 eV of one group's measured value. Nitrogen moves the valence edge, and this design may miss by another amount.", "quench_ps": 13.8, "partly_crystallised": false, "strongest_bragg_peak_of_the_cations": 0.178, "barriers_ev": {"electrons": 0.118, "holes": 0.783}, "r2scan_gap_at_one_k_point_ev": 1.978, "largest_force_left_ev_angstrom": 0.035, "structure_from_learned_potential": {"lattice_angstrom": [[9.567, 5.524, 0.0], [-9.567, 5.524, 0.0], [0.0, 0.0, 48.7]], "sites_fractional": [["Ga", 0.9974, 0.4968, 0.5731], ["Ga", 0.1638, 0.8328, 0.5763], ["Ga", 0.0006, 0.0015, 0.5775], ["Ga", 0.165, 0.3299, 0.5756], ["Ga", 0.3278, 0.66, 0.5765], ["Ga", 0.3351, 0.169, 0.5781], ["Ga", 0.5012, 0.499, 0.5754], ["Ga", 0.6648, 0.8309, 0.5764], ["Ga", 0.4901, 0.9927, 0.577], ["Ga", 0.6665, 0.3303, 0.5746], ["Ga", 0.8348, 0.6656, 0.5755], ["Ga", 0.8314, 0.1655, 0.5755], ["N", 0.1661, 0.6672, 0.5628], ["N", 0.3285, 0.0004, 0.5631], ["N", 0.1679, 0.1648, 0.563], ["N", 0.3332, 0.4975, 0.563], ["N", 0.4969, 0.8284, 0.5637], ["N", 0.4996, 0.3323, 0.5628], ["N", 0.6676, 0.6664, 0.5634], ["N", 0.8315, 0.9965, 0.5639], ["N", 0.6611, 0.1584, 0.5627], ["N", 0.8305, 0.4991, 0.5617], ["N", 0.9981, 0.8341, 0.5632], ["N", 0.0001, 0.331, 0.5618], ["Ga", 0.1673, 0.6676, 0.5227], ["Ga", 0.3329, 0.0007, 0.5232], ["Ga", 0.1673, 0.1662, 0.5232], ["Ga", 0.3331, 0.4997, 0.5229], ["Ga", 0.4997, 0.8331, 0.5233], ["Ga", 0.4993, 0.3325, 0.5229], ["Ga", 0.6669, 0.6668, 0.5229], ["Ga", 0.8335, 0.9995, 0.5233], ["Ga", 0.6658, 0.1649, 0.5229], ["Ga", 0.8325, 0.4999, 0.5221], ["Ga", 0.0002, 0.8341, 0.5231], ["Ga", 0.0003, 0.3326, 0.5223], ["N", 0.0, 0.5, 0.5097], ["N", 0.1667, 0.8333, 0.5097], ["N", 0.0, 0.0, 0.5097], ["N", 0.1667, 0.3333, 0.5097], ["N", 0.3333, 0.6667, 0.5097], ["N", 0.3333, 0.1667, 0.5097], ["N", 0.5, 0.5, 0.5097], ["N", 0.6667, 0.8333, 0.5097], ["N", 0.5, 0.0, 0.5097], ["N", 0.6667, 0.3333, 0.5097], ["N", 0.8333, 0.6667, 0.5097], ["N", 0.8333, 0.1667, 0.5097], ["Ga", 0.0, 0.5, 0.4695], ["Ga", 0.1667, 0.8333, 0.4695], ["Ga", 0.0, 0.0, 0.4695], ["Ga", 0.1667, 0.3333, 0.4695], ["Ga", 0.3333, 0.6667, 0.4695], ["Ga", 0.3333, 0.1667, 0.4695], ["Ga", 0.5, 0.5, 0.4695], ["Ga", 0.6667, 0.8333, 0.4695], ["Ga", 0.5, 0.0, 0.4695], ["Ga", 0.6667, 0.3333, 0.4695], ["Ga", 0.8333, 0.6667, 0.4695], ["Ga", 0.8333, 0.1667, 0.4695], ["N", 0.1667, 0.6667, 0.4563], ["N", 0.3333, 1.0, 0.4563], ["N", 0.1667, 0.1667, 0.4563], ["N", 0.3333, 0.5, 0.4563], ["N", 0.5, 0.8333, 0.4563], ["N", 0.5, 0.3333, 0.4563], ["N", 0.6667, 0.6667, 0.4563], ["N", 0.8333, 1.0, 0.4563], ["N", 0.6667, 0.1667, 0.4563], ["N", 0.8333, 0.5, 0.4563], ["N", 0.0, 0.8333, 0.4563], ["N", 1.0, 0.3333, 0.4563], ["Ga", 0.1667, 0.6667, 0.4161], ["Ga", 0.3333, 1.0, 0.4161], ["Ga", 0.1667, 0.1667, 0.4161], ["Ga", 0.3333, 0.5, 0.4161], ["Ga", 0.5, 0.8333, 0.4161], ["Ga", 0.5, 0.3333, 0.4161], ["Ga", 0.6667, 0.6667, 0.4161], ["Ga", 0.8333, 1.0, 0.4161], ["Ga", 0.6667, 0.1667, 0.4161], ["Ga", 0.8333, 0.5, 0.4161], ["Ga", 0.0, 0.8333, 0.4161], ["Ga", 1.0, 0.3333, 0.4161], ["N", 0.0, 0.5, 0.403], ["N", 0.1667, 0.8333, 0.403], ["N", 0.0, 0.0, 0.403], ["N", 0.1667, 0.3333, 0.403], ["N", 0.3333, 0.6667, 0.403], ["N", 0.3333, 0.1667, 0.403], ["N", 0.5, 0.5, 0.403], ["N", 0.6667, 0.8333, 0.403], ["N", 0.5, 0.0, 0.403], ["N", 0.6667, 0.3333, 0.403], ["N", 0.8333, 0.6667, 0.403], ["N", 0.8333, 0.1667, 0.403], ["Ga", 0.0, 0.5, 0.3628], ["Ga", 0.1667, 0.8333, 0.3628], ["Ga", 0.0, 0.0, 0.3628], ["Ga", 0.1667, 0.3333, 0.3628], ["Ga", 0.3333, 0.6667, 0.3628], ["Ga", 0.3333, 0.1667, 0.3628], ["Ga", 0.5, 0.5, 0.3628], ["Ga", 0.6667, 0.8333, 0.3628], ["Ga", 0.5, 0.0, 0.3628], ["Ga", 0.6667, 0.3333, 0.3628], ["Ga", 0.8333, 0.6667, 0.3628], ["Ga", 0.8333, 0.1667, 0.3628], ["N", 0.1667, 0.6667, 0.3497], ["N", 0.3333, 1.0, 0.3497], ["N", 0.1667, 0.1667, 0.3497], ["N", 0.3333, 0.5, 0.3497], ["N", 0.5, 0.8333, 0.3497], ["N", 0.5, 0.3333, 0.3497], ["N", 0.6667, 0.6667, 0.3497], ["N", 0.8333, 1.0, 0.3497], ["N", 0.6667, 0.1667, 0.3497], ["N", 0.8333, 0.5, 0.3497], ["N", 0.0, 0.8333, 0.3497], ["N", 1.0, 0.3333, 0.3497], ["H", 0.3333, 1.0, 0.3287], ["H", 0.1667, 0.1667, 0.3287], ["H", 0.3333, 0.5, 0.3287], ["H", 0.5, 0.8333, 0.3287], ["H", 0.6667, 0.6667, 0.3287], ["H", 0.6667, 0.1667, 0.3287], ["H", 0.8333, 0.5, 0.3287], ["H", 0.0, 0.8333, 0.3287], ["H", 1.0, 0.3333, 0.3287], ["Ga", 0.0033, 0.5031, 0.0012], ["Ga", 0.1653, 0.8331, 0.9987], ["Ga", 0.0011, 0.005, 0.995], ["Ga", 0.1716, 0.3369, 0.9977], ["Ga", 0.3337, 0.67, 0.0022], ["Ga", 0.3346, 0.1638, 0.9988], ["Ga", 0.4995, 0.499, 0.0035], ["Ga", 0.6677, 0.8362, 0.0004], ["Ga", 0.5022, 0.0029, 0.0027], ["Ga", 0.6713, 0.3316, 0.0009], ["Ga", 0.8324, 0.6686, 0.0029], ["Ga", 0.8358, 0.1706, 0.9999], ["N", 0.1678, 0.6691, 0.0142], ["N", 0.3317, 0.9987, 0.0132], ["N", 0.1693, 0.1692, 0.0111], ["N", 0.3328, 0.5011, 0.0135], ["N", 0.5016, 0.8348, 0.014], ["N", 0.5011, 0.3302, 0.0132], ["N", 0.6658, 0.669, 0.0141], ["N", 0.8363, 0.0032, 0.0122], ["N", 0.6704, 0.1681, 0.0144], ["N", 0.8355, 0.5013, 0.0141], ["N", 0.0001, 0.8393, 0.0121], ["N", 0.006, 0.3361, 0.0127], ["Ga", 0.1666, 0.6675, 0.0537], ["Ga", 0.3323, 0.9997, 0.0532], ["Ga", 0.1664, 0.1666, 0.0519], ["Ga", 0.3319, 0.4993, 0.0537], ["Ga", 0.5007, 0.8335, 0.0539], ["Ga", 0.4997, 0.3315, 0.0534], ["Ga", 0.6669, 0.6677, 0.0541], ["Ga", 0.835, 0.0008, 0.0525], ["Ga", 0.6679, 0.1672, 0.0539], ["Ga", 0.8338, 0.4998, 0.0538], ["Ga", 0.0012, 0.8359, 0.0525], ["Ga", 0.0014, 0.3336, 0.0529], ["N", 0.0, 0.5, 0.0665], ["N", 0.1667, 0.8333, 0.0665], ["N", 0.0, 0.0, 0.0665], ["N", 0.1667, 0.3333, 0.0665], ["N", 0.3333, 0.6667, 0.0665], ["N", 0.3333, 0.1667, 0.0665], ["N", 0.5, 0.5, 0.0665], ["N", 0.6667, 0.8333, 0.0665], ["N", 0.5, 0.0, 0.0665], ["N", 0.6667, 0.3333, 0.0665], ["N", 0.8333, 0.6667, 0.0665], ["N", 0.8333, 0.1667, 0.0665], ["Ga", 0.0, 0.5, 0.1067], ["Ga", 0.1667, 0.8333, 0.1067], ["Ga", 0.0, 0.0, 0.1067], ["Ga", 0.1667, 0.3333, 0.1067], ["Ga", 0.3333, 0.6667, 0.1067], ["Ga", 0.3333, 0.1667, 0.1067], ["Ga", 0.5, 0.5, 0.1067], ["Ga", 0.6667, 0.8333, 0.1067], ["Ga", 0.5, 0.0, 0.1067], ["Ga", 0.6667, 0.3333, 0.1067], ["Ga", 0.8333, 0.6667, 0.1067], ["Ga", 0.8333, 0.1667, 0.1067], ["N", 0.1667, 0.6667, 0.1198], ["N", 0.3333, 1.0, 0.1198], ["N", 0.1667, 0.1667, 0.1198], ["N", 0.3333, 0.5, 0.1198], ["N", 0.5, 0.8333, 0.1198], ["N", 0.5, 0.3333, 0.1198], ["N", 0.6667, 0.6667, 0.1198], ["N", 0.8333, 1.0, 0.1198], ["N", 0.6667, 0.1667, 0.1198], ["N", 0.8333, 0.5, 0.1198], ["N", 0.0, 0.8333, 0.1198], ["N", 1.0, 0.3333, 0.1198], ["Ga", 0.1667, 0.6667, 0.16], ["Ga", 0.3333, 1.0, 0.16], ["Ga", 0.1667, 0.1667, 0.16], ["Ga", 0.3333, 0.5, 0.16], ["Ga", 0.5, 0.8333, 0.16], ["Ga", 0.5, 0.3333, 0.16], ["Ga", 0.6667, 0.6667, 0.16], ["Ga", 0.8333, 1.0, 0.16], ["Ga", 0.6667, 0.1667, 0.16], ["Ga", 0.8333, 0.5, 0.16], ["Ga", 0.0, 0.8333, 0.16], ["Ga", 1.0, 0.3333, 0.16], ["N", 0.0, 0.5, 0.1731], ["N", 0.1667, 0.8333, 0.1731], ["N", 0.0, 0.0, 0.1731], ["N", 0.1667, 0.3333, 0.1731], ["N", 0.3333, 0.6667, 0.1731], ["N", 0.3333, 0.1667, 0.1731], ["N", 0.5, 0.5, 0.1731], ["N", 0.6667, 0.8333, 0.1731], ["N", 0.5, 0.0, 0.1731], ["N", 0.6667, 0.3333, 0.1731], ["N", 0.8333, 0.6667, 0.1731], ["N", 0.8333, 0.1667, 0.1731], ["Ga", 0.0, 0.5, 0.2133], ["Ga", 0.1667, 0.8333, 0.2133], ["Ga", 0.0, 0.0, 0.2133], ["Ga", 0.1667, 0.3333, 0.2133], ["Ga", 0.3333, 0.6667, 0.2133], ["Ga", 0.3333, 0.1667, 0.2133], ["Ga", 0.5, 0.5, 0.2133], ["Ga", 0.6667, 0.8333, 0.2133], ["Ga", 0.5, 0.0, 0.2133], ["Ga", 0.6667, 0.3333, 0.2133], ["Ga", 0.8333, 0.6667, 0.2133], ["Ga", 0.8333, 0.1667, 0.2133], ["N", 0.1667, 0.6667, 0.2265], ["N", 0.3333, 1.0, 0.2265], ["N", 0.1667, 0.1667, 0.2265], ["N", 0.3333, 0.5, 0.2265], ["N", 0.5, 0.8333, 0.2265], ["N", 0.5, 0.3333, 0.2265], ["N", 0.6667, 0.6667, 0.2265], ["N", 0.8333, 1.0, 0.2265], ["N", 0.6667, 0.1667, 0.2265], ["N", 0.8333, 0.5, 0.2265], ["N", 0.0, 0.8333, 0.2265], ["N", 1.0, 0.3333, 0.2265], ["H", 0.3333, 1.0, 0.2474], ["H", 0.1667, 0.1667, 0.2474], ["H", 0.3333, 0.5, 0.2474], ["H", 0.5, 0.8333, 0.2474], ["H", 0.6667, 0.6667, 0.2474], ["H", 0.6667, 0.1667, 0.2474], ["H", 0.8333, 0.5, 0.2474], ["H", 0.0, 0.8333, 0.2474], ["H", 1.0, 0.3333, 0.2474], ["O", 0.763, 0.7727, 0.7191], ["Ga", 0.722, 0.0974, 0.6787], ["Ga", 0.8936, 0.7591, 0.75], ["Ga", 0.1657, 0.5903, 0.8404], ["N", 0.7288, 0.6198, 0.7668], ["O", 0.3113, 0.2258, 0.9098], ["O", 0.4756, 0.6443, 0.9194], ["O", 0.1782, 0.6317, 0.9082], ["Ga", 0.5826, 0.7335, 0.8483], ["Ga", 0.4178, 0.8336, 0.6984], ["O", 0.9804, 0.4925, 0.6103], ["O", 0.8357, 0.4623, 0.867], ["N", 0.5816, 0.9677, 0.8126], ["O", 0.4926, 0.5324, 0.7181], ["Ga", 0.543, 0.8888, 0.9417], ["Ga", 0.1435, 0.9108, 0.6957], ["N", 0.7978, 0.1256, 0.8628], ["O", 0.6394, 0.8329, 0.7577], ["N", 0.1892, 0.3571, 0.9557], ["Ga", 0.8341, 0.3277, 0.6325], ["N", 0.1674, 0.3239, 0.7159], ["O", 0.8499, 0.2137, 0.9628], ["Ga", 0.1459, 0.6753, 0.7268], ["O", 0.6511, 0.7373, 0.8146], ["Ga", 0.615, 0.6532, 0.7443], ["O", 0.1387, 0.4038, 0.7999], ["Ga", 0.83, 0.9603, 0.9382], ["N", 0.8257, 0.2924, 0.8091], ["O", 0.6663, 0.849, 0.9623], ["Al", 0.1745, 0.1346, 0.8837], ["O", 0.2982, 0.4579, 0.658], ["N", 0.3888, 0.8885, 0.9214], ["Ga", 0.2422, 0.3004, 0.6829], ["O", 0.7919, 0.8046, 0.9127], ["Ga", 0.953, 0.2661, 0.7894], ["O", 0.8567, 0.0645, 0.6608], ["Ga", 0.0292, 0.0159, 0.7948], ["N", 0.5062, 0.8254, 0.8678], ["O", 0.0727, 0.4492, 0.8656], ["O", 0.8118, 0.6417, 0.9644], ["O", 0.9389, 0.645, 0.9127], ["Ga", 0.8596, 0.4494, 0.8275], ["O", 0.012, 0.5009, 0.7133], ["O", 0.3217, 0.1416, 0.9599], ["Ga", 0.6837, 0.8994, 0.7936], ["O", 0.6706, 0.3096, 0.6118], ["Ga", 0.3663, 0.5268, 0.9467], ["Ga", 0.0761, 0.1317, 0.7393], ["O", 0.1217, 0.1568, 0.6587], ["O", 0.6411, 0.8002, 0.6162], ["O", 0.0136, 0.5147, 0.9626], ["Ga", 0.5014, 0.3067, 0.9012], ["O", 0.9615, 0.8518, 0.6755], ["O", 0.734, 0.5183, 0.8246], ["O", 0.9032, 0.7257, 0.8611], ["O", 0.5164, 0.0171, 0.965], ["Al", 0.9938, 0.184, 0.6342], ["Ga", 0.236, 0.5874, 0.7827], ["Ga", 0.9484, 0.8055, 0.8957], ["O", 0.6635, 0.1876, 0.6549], ["O", 0.029, 0.6123, 0.8221], ["O", 0.402, 0.8193, 0.6605], ["N", 0.6069, 0.9527, 0.7028], ["Ga", 0.1732, 0.041, 0.6337], ["Ga", 0.6743, 0.6565, 0.6299], ["O", 0.8575, 0.1848, 0.6125], ["Ga", 0.7328, 0.1271, 0.8282], ["Ga", 0.8513, 0.4392, 0.6914], ["Ga", 0.9887, 0.3195, 0.7191], ["Ga", 0.6352, 0.5582, 0.7997], ["Al", 0.8297, 0.7034, 0.6935], ["O", 0.5145, 0.5032, 0.6144], ["O", 0.2599, 0.8514, 0.71], ["O", 0.3466, 0.5243, 0.7641], ["Al", 0.2679, 0.8366, 0.6406], ["O", 0.5532, 0.3642, 0.8657], ["O", 0.5568, 0.1914, 0.918], ["N", 0.3527, 0.1846, 0.6187], ["N", 0.2443, 0.7933, 0.853], ["O", 0.9875, 0.7384, 0.7198], ["O", 0.7387, 0.5143, 0.7028], ["Al", 0.7358, 0.5471, 0.8603], ["O", 0.4206, 0.3266, 0.673], ["O", 0.0818, 0.9229, 0.8166], ["O", 0.2483, 0.1986, 0.852], ["N", 0.0024, 0.0325, 0.9561], ["O", 0.6758, 0.3374, 0.9628], ["N", 0.9122, 0.3404, 0.9135], ["Ga", 0.0668, 0.7881, 0.8389], ["Ga", 0.2415, 0.7346, 0.9415], ["Ga", 0.5197, 0.154, 0.6291], ["O", 0.8505, 0.4855, 0.6554], ["O", 0.1365, 0.8254, 0.6146], ["O", 0.3243, 0.6624, 0.8168], ["Ga", 0.7343, 0.2112, 0.9319], ["O", 0.168, 0.1837, 0.7757], ["O", 0.0178, 0.0323, 0.6153], ["Ga", 0.566, 0.4804, 0.6879], ["O", 0.6317, 0.6306, 0.8704], ["Ga", 0.284, 0.3643, 0.7885], ["N", 0.7063, 0.0204, 0.9211], ["O", 0.9848, 0.9433, 0.7594], ["Ga", 0.9705, 0.0238, 0.6828], ["O", 0.9651, 0.2393, 0.7534], ["O", 0.3244, 0.6566, 0.6149], ["O", 0.4979, 0.492, 0.9653], ["O", 0.6194, 0.4901, 0.9157], ["O", 0.9076, 0.062, 0.7159], ["O", 0.0072, 0.3449, 0.6508], ["O", 0.8345, 0.6672, 0.6146], ["O", 0.1431, 0.0689, 0.7082], ["N", 0.4475, 0.4189, 0.8082], ["Ga", 0.9812, 0.5142, 0.8937], ["Ga", 0.6513, 0.4805, 0.9523], ["Ga", 0.4048, 0.0534, 0.94], ["N", 0.4508, 0.9642, 0.6157], ["Ga", 0.1734, 0.5094, 0.6407], ["O", 0.1375, 0.6596, 0.6515], ["Ga", 0.1774, 0.1767, 0.9416], ["O", 0.877, 0.0536, 0.8], ["O", 0.8212, 0.2622, 0.7005], ["O", 0.1533, 0.6616, 0.7638], ["Ga", 0.0171, 0.3588, 0.9458], ["Ga", 0.4154, 0.321, 0.8399], ["O", 0.6798, 0.6443, 0.6673], ["N", 0.1488, 0.8099, 0.9605], ["Ga", 0.3135, 0.5027, 0.726], ["O", 0.1127, 0.9594, 0.8915], ["Al", 0.6245, 0.651, 0.9066], ["Ga", 0.4181, 0.8533, 0.8317], ["Ga", 0.9765, 0.6634, 0.9498], ["Ga", 0.9777, 0.6336, 0.6314], ["Ga", 0.6664, 0.9869, 0.8838], ["Ga", 0.7253, 0.9287, 0.7249], ["O", 0.0583, 0.1832, 0.8976], ["O", 0.2333, 0.9577, 0.66], ["O", 0.3126, 0.6596, 0.7159], ["O", 0.3459, 0.6733, 0.9634], ["Ga", 0.4926, 0.8226, 0.6282], ["Ga", 0.3524, 0.3601, 0.6314], ["Ga", 0.959, 0.2575, 0.882], ["Ga", 0.3234, 0.7895, 0.8877], ["O", 0.1744, 0.3275, 0.6136]]}, "structure_after_r2scan": {"lattice_angstrom": [[9.567, 5.524, 0.0], [-9.567, 5.524, 0.0], [0.0, 0.0, 48.7]], "sites_fractional": [["Ga", 0.9968, 0.4967, 0.5733], ["Ga", 0.1628, 0.8321, 0.5763], ["Ga", 0.0, 0.0015, 0.5775], ["Ga", 0.1641, 0.3297, 0.5757], ["Ga", 0.3266, 0.6599, 0.5764], ["Ga", 0.3338, 0.1687, 0.5782], ["Ga", 0.5001, 0.4987, 0.5754], ["Ga", 0.6635, 0.831, 0.5765], ["Ga", 0.4892, 0.9933, 0.577], ["Ga", 0.6659, 0.3305, 0.5746], ["Ga", 0.8337, 0.6658, 0.5756], ["Ga", 0.8308, 0.1656, 0.5755], ["N", 0.1652, 0.6668, 0.5626], ["N", 0.3275, 0.0002, 0.5631], ["N", 0.167, 0.1648, 0.563], ["N", 0.3325, 0.4975, 0.563], ["N", 0.496, 0.8287, 0.5637], ["N", 0.4989, 0.3324, 0.5628], ["N", 0.6665, 0.6666, 0.5634], ["N", 0.8308, 0.9965, 0.5639], ["N", 0.6608, 0.1589, 0.5626], ["N", 0.83, 0.4994, 0.5618], ["N", 0.9973, 0.8341, 0.5633], ["N", 0.9995, 0.3312, 0.5618], ["Ga", 0.1672, 0.6675, 0.5227], ["Ga", 0.3326, 0.0007, 0.5233], ["Ga", 0.1673, 0.1662, 0.5232], ["Ga", 0.333, 0.4996, 0.5229], ["Ga", 0.4996, 0.8332, 0.5233], ["Ga", 0.4991, 0.3325, 0.5229], ["Ga", 0.6669, 0.6668, 0.5229], ["Ga", 0.8335, 0.9995, 0.5234], ["Ga", 0.6657, 0.165, 0.5229], ["Ga", 0.8325, 0.5, 0.5222], ["Ga", 0.0001, 0.8341, 0.5232], ["Ga", 0.0003, 0.3328, 0.5223], ["N", 0.0, 0.5, 0.5097], ["N", 0.1667, 0.8333, 0.5097], ["N", 0.0, 0.0, 0.5097], ["N", 0.1667, 0.3333, 0.5097], ["N", 0.3333, 0.6667, 0.5097], ["N", 0.3333, 0.1667, 0.5097], ["N", 0.5, 0.5, 0.5097], ["N", 0.6667, 0.8333, 0.5097], ["N", 0.5, 0.0, 0.5097], ["N", 0.6667, 0.3333, 0.5097], ["N", 0.8333, 0.6667, 0.5097], ["N", 0.8333, 0.1667, 0.5097], ["Ga", 0.0, 0.5, 0.4695], ["Ga", 0.1667, 0.8333, 0.4695], ["Ga", 0.0, 0.0, 0.4695], ["Ga", 0.1667, 0.3333, 0.4695], ["Ga", 0.3333, 0.6667, 0.4695], ["Ga", 0.3333, 0.1667, 0.4695], ["Ga", 0.5, 0.5, 0.4695], ["Ga", 0.6667, 0.8333, 0.4695], ["Ga", 0.5, 0.0, 0.4695], ["Ga", 0.6667, 0.3333, 0.4695], ["Ga", 0.8333, 0.6667, 0.4695], ["Ga", 0.8333, 0.1667, 0.4695], ["N", 0.1667, 0.6667, 0.4563], ["N", 0.3333, 1.0, 0.4563], ["N", 0.1667, 0.1667, 0.4563], ["N", 0.3333, 0.5, 0.4563], ["N", 0.5, 0.8333, 0.4563], ["N", 0.5, 0.3333, 0.4563], ["N", 0.6667, 0.6667, 0.4563], ["N", 0.8333, 1.0, 0.4563], ["N", 0.6667, 0.1667, 0.4563], ["N", 0.8333, 0.5, 0.4563], ["N", 0.0, 0.8333, 0.4563], ["N", 1.0, 0.3333, 0.4563], ["Ga", 0.1667, 0.6667, 0.4161], ["Ga", 0.3333, 1.0, 0.4161], ["Ga", 0.1667, 0.1667, 0.4161], ["Ga", 0.3333, 0.5, 0.4161], ["Ga", 0.5, 0.8333, 0.4161], ["Ga", 0.5, 0.3333, 0.4161], ["Ga", 0.6667, 0.6667, 0.4161], ["Ga", 0.8333, 1.0, 0.4161], ["Ga", 0.6667, 0.1667, 0.4161], ["Ga", 0.8333, 0.5, 0.4161], ["Ga", 0.0, 0.8333, 0.4161], ["Ga", 1.0, 0.3333, 0.4161], ["N", 0.0, 0.5, 0.403], ["N", 0.1667, 0.8333, 0.403], ["N", 0.0, 0.0, 0.403], ["N", 0.1667, 0.3333, 0.403], ["N", 0.3333, 0.6667, 0.403], ["N", 0.3333, 0.1667, 0.403], ["N", 0.5, 0.5, 0.403], ["N", 0.6667, 0.8333, 0.403], ["N", 0.5, 0.0, 0.403], ["N", 0.6667, 0.3333, 0.403], ["N", 0.8333, 0.6667, 0.403], ["N", 0.8333, 0.1667, 0.403], ["Ga", 0.0, 0.5, 0.3628], ["Ga", 0.1667, 0.8333, 0.3628], ["Ga", 0.0, 0.0, 0.3628], ["Ga", 0.1667, 0.3333, 0.3628], ["Ga", 0.3333, 0.6667, 0.3628], ["Ga", 0.3333, 0.1667, 0.3628], ["Ga", 0.5, 0.5, 0.3628], ["Ga", 0.6667, 0.8333, 0.3628], ["Ga", 0.5, 0.0, 0.3628], ["Ga", 0.6667, 0.3333, 0.3628], ["Ga", 0.8333, 0.6667, 0.3628], ["Ga", 0.8333, 0.1667, 0.3628], ["N", 0.1667, 0.6667, 0.3497], ["N", 0.3333, 1.0, 0.3497], ["N", 0.1667, 0.1667, 0.3497], ["N", 0.3333, 0.5, 0.3497], ["N", 0.5, 0.8333, 0.3497], ["N", 0.5, 0.3333, 0.3497], ["N", 0.6667, 0.6667, 0.3497], ["N", 0.8333, 1.0, 0.3497], ["N", 0.6667, 0.1667, 0.3497], ["N", 0.8333, 0.5, 0.3497], ["N", 0.0, 0.8333, 0.3497], ["N", 1.0, 0.3333, 0.3497], ["H", 0.3333, 1.0, 0.3287], ["H", 0.1667, 0.1667, 0.3287], ["H", 0.3333, 0.5, 0.3287], ["H", 0.5, 0.8333, 0.3287], ["H", 0.6667, 0.6667, 0.3287], ["H", 0.6667, 0.1667, 0.3287], ["H", 0.8333, 0.5, 0.3287], ["H", 0.0, 0.8333, 0.3287], ["H", 1.0, 0.3333, 0.3287], ["Ga", 0.0037, 0.5028, 0.001], ["Ga", 0.1653, 0.8329, 0.9984], ["Ga", 0.0016, 0.0057, 0.9949], ["Ga", 0.1723, 0.3372, 0.9975], ["Ga", 0.3344, 0.6706, 0.0021], ["Ga", 0.3355, 0.1636, 0.9988], ["Ga", 0.4999, 0.4994, 0.0034], ["Ga", 0.6685, 0.8366, 0.0003], ["Ga", 0.5033, 0.0032, 0.0024], ["Ga", 0.6718, 0.3321, 0.0008], ["Ga", 0.8331, 0.6688, 0.0027], ["Ga", 0.836, 0.1707, 0.9996], ["N", 0.1683, 0.669, 0.0141], ["N", 0.3326, 0.9986, 0.0131], ["N", 0.1704, 0.1697, 0.0111], ["N", 0.3333, 0.5016, 0.0135], ["N", 0.5025, 0.8353, 0.0139], ["N", 0.5016, 0.3307, 0.0132], ["N", 0.6665, 0.6693, 0.014], ["N", 0.8369, 0.0037, 0.0122], ["N", 0.6712, 0.1687, 0.0143], ["N", 0.8364, 0.5015, 0.014], ["N", 0.0006, 0.8395, 0.0121], ["N", 0.0064, 0.3359, 0.0126], ["Ga", 0.1666, 0.6675, 0.0536], ["Ga", 0.3324, 0.9996, 0.0531], ["Ga", 0.1666, 0.1667, 0.0519], ["Ga", 0.3318, 0.4994, 0.0536], ["Ga", 0.5007, 0.8336, 0.0538], ["Ga", 0.4998, 0.3316, 0.0534], ["Ga", 0.667, 0.6678, 0.054], ["Ga", 0.835, 0.0009, 0.0524], ["Ga", 0.668, 0.1672, 0.0538], ["Ga", 0.8339, 0.4999, 0.0538], ["Ga", 0.0011, 0.8358, 0.0525], ["Ga", 0.0013, 0.3336, 0.0529], ["N", 0.0, 0.5, 0.0665], ["N", 0.1667, 0.8333, 0.0665], ["N", 0.0, 0.0, 0.0665], ["N", 0.1667, 0.3333, 0.0665], ["N", 0.3333, 0.6667, 0.0665], ["N", 0.3333, 0.1667, 0.0665], ["N", 0.5, 0.5, 0.0665], ["N", 0.6667, 0.8333, 0.0665], ["N", 0.5, 0.0, 0.0665], ["N", 0.6667, 0.3333, 0.0665], ["N", 0.8333, 0.6667, 0.0665], ["N", 0.8333, 0.1667, 0.0665], ["Ga", 0.0, 0.5, 0.1067], ["Ga", 0.1667, 0.8333, 0.1067], ["Ga", 0.0, 0.0, 0.1067], ["Ga", 0.1667, 0.3333, 0.1067], ["Ga", 0.3333, 0.6667, 0.1067], ["Ga", 0.3333, 0.1667, 0.1067], ["Ga", 0.5, 0.5, 0.1067], ["Ga", 0.6667, 0.8333, 0.1067], ["Ga", 0.5, 0.0, 0.1067], ["Ga", 0.6667, 0.3333, 0.1067], ["Ga", 0.8333, 0.6667, 0.1067], ["Ga", 0.8333, 0.1667, 0.1067], ["N", 0.1667, 0.6667, 0.1198], ["N", 0.3333, 1.0, 0.1198], ["N", 0.1667, 0.1667, 0.1198], ["N", 0.3333, 0.5, 0.1198], ["N", 0.5, 0.8333, 0.1198], ["N", 0.5, 0.3333, 0.1198], ["N", 0.6667, 0.6667, 0.1198], ["N", 0.8333, 1.0, 0.1198], ["N", 0.6667, 0.1667, 0.1198], ["N", 0.8333, 0.5, 0.1198], ["N", 0.0, 0.8333, 0.1198], ["N", 1.0, 0.3333, 0.1198], ["Ga", 0.1667, 0.6667, 0.16], ["Ga", 0.3333, 1.0, 0.16], ["Ga", 0.1667, 0.1667, 0.16], ["Ga", 0.3333, 0.5, 0.16], ["Ga", 0.5, 0.8333, 0.16], ["Ga", 0.5, 0.3333, 0.16], ["Ga", 0.6667, 0.6667, 0.16], ["Ga", 0.8333, 1.0, 0.16], ["Ga", 0.6667, 0.1667, 0.16], ["Ga", 0.8333, 0.5, 0.16], ["Ga", 0.0, 0.8333, 0.16], ["Ga", 1.0, 0.3333, 0.16], ["N", 0.0, 0.5, 0.1731], ["N", 0.1667, 0.8333, 0.1731], ["N", 0.0, 0.0, 0.1731], ["N", 0.1667, 0.3333, 0.1731], ["N", 0.3333, 0.6667, 0.1731], ["N", 0.3333, 0.1667, 0.1731], ["N", 0.5, 0.5, 0.1731], ["N", 0.6667, 0.8333, 0.1731], ["N", 0.5, 0.0, 0.1731], ["N", 0.6667, 0.3333, 0.1731], ["N", 0.8333, 0.6667, 0.1731], ["N", 0.8333, 0.1667, 0.1731], ["Ga", 0.0, 0.5, 0.2133], ["Ga", 0.1667, 0.8333, 0.2133], ["Ga", 0.0, 0.0, 0.2133], ["Ga", 0.1667, 0.3333, 0.2133], ["Ga", 0.3333, 0.6667, 0.2133], ["Ga", 0.3333, 0.1667, 0.2133], ["Ga", 0.5, 0.5, 0.2133], ["Ga", 0.6667, 0.8333, 0.2133], ["Ga", 0.5, 0.0, 0.2133], ["Ga", 0.6667, 0.3333, 0.2133], ["Ga", 0.8333, 0.6667, 0.2133], ["Ga", 0.8333, 0.1667, 0.2133], ["N", 0.1667, 0.6667, 0.2265], ["N", 0.3333, 1.0, 0.2265], ["N", 0.1667, 0.1667, 0.2265], ["N", 0.3333, 0.5, 0.2265], ["N", 0.5, 0.8333, 0.2265], ["N", 0.5, 0.3333, 0.2265], ["N", 0.6667, 0.6667, 0.2265], ["N", 0.8333, 1.0, 0.2265], ["N", 0.6667, 0.1667, 0.2265], ["N", 0.8333, 0.5, 0.2265], ["N", 0.0, 0.8333, 0.2265], ["N", 1.0, 0.3333, 0.2265], ["H", 0.3333, 1.0, 0.2474], ["H", 0.1667, 0.1667, 0.2474], ["H", 0.3333, 0.5, 0.2474], ["H", 0.5, 0.8333, 0.2474], ["H", 0.6667, 0.6667, 0.2474], ["H", 0.6667, 0.1667, 0.2474], ["H", 0.8333, 0.5, 0.2474], ["H", 0.0, 0.8333, 0.2474], ["H", 1.0, 0.3333, 0.2474], ["O", 0.7574, 0.7716, 0.7193], ["Ga", 0.7192, 0.0973, 0.679], ["Ga", 0.888, 0.7591, 0.7497], ["Ga", 0.1639, 0.5917, 0.8406], ["N", 0.7244, 0.6173, 0.7665], ["O", 0.3106, 0.2288, 0.91], ["O", 0.4782, 0.6486, 0.9198], ["O", 0.1776, 0.6311, 0.9082], ["Ga", 0.5805, 0.7315, 0.8484], ["Ga", 0.4137, 0.8326, 0.6984], ["O", 0.9795, 0.4931, 0.6105], ["O", 0.8361, 0.4634, 0.867], ["N", 0.5777, 0.9692, 0.8121], ["O", 0.4884, 0.5318, 0.7181], ["Ga", 0.5428, 0.8864, 0.9412], ["Ga", 0.137, 0.9081, 0.6959], ["N", 0.7952, 0.1243, 0.8622], ["O", 0.6349, 0.8324, 0.7579], ["N", 0.1897, 0.3573, 0.9557], ["Ga", 0.8314, 0.3271, 0.6328], ["N", 0.1632, 0.3237, 0.7157], ["O", 0.8493, 0.2118, 0.9625], ["Ga", 0.1433, 0.6746, 0.7267], ["O", 0.6487, 0.7379, 0.8146], ["Ga", 0.6088, 0.6521, 0.7448], ["O", 0.1365, 0.4022, 0.8003], ["Ga", 0.8302, 0.9606, 0.9383], ["N", 0.8221, 0.2931, 0.8085], ["O", 0.6678, 0.8498, 0.9623], ["Al", 0.1742, 0.1357, 0.8838], ["O", 0.2946, 0.4626, 0.6576], ["N", 0.3882, 0.8876, 0.9212], ["Ga", 0.2383, 0.3075, 0.6823], ["O", 0.7927, 0.8056, 0.9127], ["Ga", 0.9504, 0.2647, 0.7897], ["O", 0.8547, 0.0654, 0.6609], ["Ga", 0.027, 0.0161, 0.7946], ["N", 0.5037, 0.8246, 0.8674], ["O", 0.0717, 0.4484, 0.8653], ["O", 0.8112, 0.6407, 0.9644], ["O", 0.939, 0.6449, 0.9128], ["Ga", 0.8581, 0.4499, 0.8274], ["O", 0.0095, 0.5018, 0.7129], ["O", 0.3223, 0.1402, 0.96], ["Ga", 0.6807, 0.8999, 0.7937], ["O", 0.6687, 0.3089, 0.6116], ["Ga", 0.366, 0.5279, 0.9466], ["Ga", 0.072, 0.1322, 0.7393], ["O", 0.1194, 0.1593, 0.6589], ["O", 0.6366, 0.7994, 0.6161], ["O", 0.0122, 0.512, 0.9625], ["Ga", 0.5006, 0.3073, 0.9013], ["O", 0.9559, 0.8515, 0.6754], ["O", 0.7326, 0.5194, 0.8249], ["O", 0.9031, 0.7272, 0.8614], ["O", 0.5172, 0.0157, 0.9648], ["Al", 0.9913, 0.1841, 0.6344], ["Ga", 0.2326, 0.5851, 0.7831], ["Ga", 0.9498, 0.8063, 0.8961], ["O", 0.6613, 0.1863, 0.6547], ["O", 0.0276, 0.6128, 0.822], ["O", 0.398, 0.8201, 0.6605], ["N", 0.603, 0.9519, 0.7026], ["Ga", 0.1731, 0.0471, 0.6344], ["Ga", 0.6715, 0.6573, 0.63], ["O", 0.8564, 0.1856, 0.6124], ["Ga", 0.7291, 0.1279, 0.8278], ["Ga", 0.8475, 0.44, 0.6915], ["Ga", 0.9846, 0.3201, 0.7192], ["Ga", 0.6344, 0.5591, 0.7998], ["Al", 0.8246, 0.7041, 0.6934], ["O", 0.5126, 0.5042, 0.6143], ["O", 0.2552, 0.8498, 0.7097], ["O", 0.3442, 0.5225, 0.7643], ["Al", 0.2629, 0.8365, 0.641], ["O", 0.5538, 0.3641, 0.8659], ["O", 0.5559, 0.1907, 0.9176], ["N", 0.3515, 0.186, 0.6187], ["N", 0.242, 0.7938, 0.8531], ["O", 0.9828, 0.7385, 0.7195], ["O", 0.7345, 0.515, 0.7024], ["Al", 0.7367, 0.5484, 0.8606], ["O", 0.4158, 0.3307, 0.6721], ["O", 0.0772, 0.9221, 0.8167], ["O", 0.251, 0.1977, 0.8522], ["N", 0.0033, 0.0347, 0.9561], ["O", 0.6736, 0.3371, 0.9628], ["N", 0.9113, 0.339, 0.9132], ["Ga", 0.0656, 0.7885, 0.8389], ["Ga", 0.2411, 0.7348, 0.9414], ["Ga", 0.5175, 0.1537, 0.6291], ["O", 0.8471, 0.4851, 0.6553], ["O", 0.1337, 0.8208, 0.6143], ["O", 0.3221, 0.6619, 0.8168], ["Ga", 0.734, 0.2078, 0.9313], ["O", 0.166, 0.1837, 0.7758], ["O", 0.0171, 0.0334, 0.6153], ["Ga", 0.5618, 0.4814, 0.688], ["O", 0.631, 0.6307, 0.8705], ["Ga", 0.2821, 0.3637, 0.789], ["N", 0.7055, 0.0187, 0.9207], ["O", 0.9796, 0.9429, 0.7594], ["Ga", 0.9678, 0.0246, 0.6832], ["O", 0.9656, 0.2429, 0.7536], ["O", 0.3206, 0.6566, 0.6147], ["O", 0.497, 0.4925, 0.9652], ["O", 0.6192, 0.4909, 0.9157], ["O", 0.9027, 0.0626, 0.7162], ["O", 0.0045, 0.3448, 0.6508], ["O", 0.8309, 0.6667, 0.6146], ["O", 0.1355, 0.0651, 0.7085], ["N", 0.4466, 0.4189, 0.8084], ["Ga", 0.9808, 0.5134, 0.8938], ["Ga", 0.6503, 0.4807, 0.9523], ["Ga", 0.4063, 0.0526, 0.9399], ["N", 0.4482, 0.9643, 0.6157], ["Ga", 0.1684, 0.5111, 0.6407], ["O", 0.1335, 0.6597, 0.6519], ["Ga", 0.1797, 0.1771, 0.942], ["O", 0.8747, 0.0543, 0.7996], ["O", 0.8174, 0.2627, 0.7005], ["O", 0.1502, 0.6581, 0.7637], ["Ga", 0.0162, 0.3566, 0.9455], ["Ga", 0.4168, 0.3234, 0.8402], ["O", 0.6744, 0.6456, 0.6673], ["N", 0.147, 0.8088, 0.9603], ["Ga", 0.3093, 0.5014, 0.7263], ["O", 0.1136, 0.9615, 0.8925], ["Al", 0.6258, 0.6525, 0.9068], ["Ga", 0.4163, 0.8518, 0.8317], ["Ga", 0.9752, 0.6601, 0.9498], ["Ga", 0.9746, 0.6335, 0.6315], ["Ga", 0.6654, 0.9857, 0.8833], ["Ga", 0.7209, 0.9276, 0.725], ["O", 0.0568, 0.1842, 0.8965], ["O", 0.2275, 0.9572, 0.6601], ["O", 0.31, 0.6588, 0.7159], ["O", 0.3461, 0.6741, 0.9634], ["Ga", 0.4877, 0.8219, 0.6283], ["Ga", 0.3514, 0.3619, 0.6316], ["Ga", 0.9564, 0.2571, 0.8814], ["Ga", 0.3225, 0.7885, 0.8876], ["O", 0.1728, 0.3269, 0.6135]]}, "definitions": "The barrier for holes is the channel's valence edge less the insulator's, and that for electrons is the insulator's conduction edge less the channel's. By our own rule, the glass's valence edge passes over one filled level for every 20 anions, which in oxides usually puts it 0.2 to 0.7 eV under the highest, and with nitrogen can put it further. Its conduction edge passes over up to as many empty levels that are spread over fewer than ten atoms.", "run_times": ["r²SCAN and HSE06 on the channel's crystal (4 atoms): 11 s on 16 vCPUs (Intel Xeon).", "melt, quench and vibrations of the glass with PET-MAD, 6 runs (123 atoms): 2,472 to 3,175 s each on 4 vCPUs (AMD EPYC).", "r²SCAN relaxation of the glass in the DFT code, 6 runs (123 atoms): 132 to 253 s each on 16 vCPUs (AMD EPYC, Intel Xeon).", "levels of the glass in the DFT code, once with HSE06 and twice with dielectric-dependent PBE0, 6 runs (123 atoms): 309 to 691 s each on 16 vCPUs (AMD EPYC, Intel Xeon).", "melt and quench of the insulator on the channel with PET-MAD, 10 runs (311 atoms): 1,195 to 1,805 s each on 16 vCPUs (AMD EPYC, Intel Xeon).", "r²SCAN relaxation of the stack in the DFT code, 10 runs (401 atoms): 343 to 696 s each on 16 vCPUs (AMD EPYC, Intel Xeon)."]}